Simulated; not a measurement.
{"formula": "Sc8Ag2In", "space_group": "C2/m", "property": "electric field gradients and quadrupole couplings", "method": {"name": "r²SCAN", "program": "dft", "known_error": "In our tests on 74 crystals, none a known magnet or with a U, 83 quadrupole couplings lay typically 10% from the measured ones, but small ones can be far off, and in four salts with nearly degenerate d orbitals Fe's Mössbauer splittings were mostly 1.6 to 3 times too large."}, "notes": ["The gradients are for atoms at rest. Vzz is the tensor's principal value of largest size. A coupling is the size of eQVzz/h, for the isotope's tabulated quadrupole moment Q (Stone, IAEA, INDC(NDS)-0833, 2021). A site's number counts its element's sites in the structure's order.", "Spin–orbit coupling is left out, which can move the gradients at and beside In. In our tests it moved some heavy elements' by next to nothing, and Bi's in Bi₂Se₃ by over half.", "The gradients are those of the magnetic state, whose order, uneven filling of the orbitals or slight distortion can give a site a gradient or an asymmetry that the structure's symmetry forbids. Where it makes a site's atoms differ, the largest is given. An NQR line leaves out the hyperfine field of that order, which would split it."], "caution": "Some of these results are doubtful; see the notes after them.", "structure": {"cell": {"a": 15.74, "b": 4.728, "c": 7.425, "beta": 115.07}, "sites": [["Sc", "4i", 0.0979, 0, 0.467], ["Sc", "4i", 0.1832, 0, 0.9589], ["Sc", "4i", 0.3309, 0, 0.754], ["Sc", "4i", 0.4539, 0, 0.2549], ["Ag", "4i", 0.3038, 0, 0.3551], ["In", "2a", 0, 0, 0]], "relaxed_in": "r²SCAN", "starting_structure": "a calculated one from the Alexandria database"}, "values": {"sites": {"Sc1": {"Vzz_1e21_V_per_m2": 1.69, "asymmetry": 0.66, "isotope": "45Sc", "quadrupole_coupling_size_MHz": 9.0, "highest_NQR_line_MHz": 1.84}, "Sc2": {"Vzz_1e21_V_per_m2": 2.12, "asymmetry": 0.05, "isotope": "45Sc", "quadrupole_coupling_size_MHz": 11.3, "highest_NQR_line_MHz": 2.41}, "Sc3": {"Vzz_1e21_V_per_m2": -2.77, "asymmetry": 0.43, "isotope": "45Sc", "quadrupole_coupling_size_MHz": 14.7, "highest_NQR_line_MHz": 3.1}, "Sc4": {"Vzz_1e21_V_per_m2": 1.94, "asymmetry": 0.55, "isotope": "45Sc", "quadrupole_coupling_size_MHz": 10.3, "highest_NQR_line_MHz": 2.14}, "Ag": {"Vzz_1e21_V_per_m2": 5.52, "asymmetry": 0.95}, "In": {"Vzz_1e21_V_per_m2": -3.21, "asymmetry": 0.98, "isotope": "115In", "quadrupole_coupling_size_MHz": 60.0, "highest_NQR_line_MHz": 9.16}}}, "ground_state": {"method": "r²SCAN", "program": "dft", "energy_above_hull_meV_per_atom": 58, "magnetic_order": "antiferromagnetic", "kind_of_order_is_decided_in_this_method": false}, "notes_on_the_results": {"notes": ["By Löwdin's projections, In's p orbital along the axis of Vzz holds 1.08 electrons, and the two across it 1.03 each on average. These counts move charge from anions to cations, so they compare only between sites with like neighbours, and to about 0.03 electron. In our tests an imbalance of under 0.2 electron followed the gradient poorly.", "At Sc1, Sc2, Sc3, Sc4 and Ag, a coarser mesh of k-points may change the gradient by up to a quarter, or by 0.04 × 10²¹ V/m² where it is small.", "Where the asymmetry is near 1, Vzz's sign and axis say little.", "The remaining notes are on the crystal's structure and ground state.", "The magnetic order is undecided, since the lowest states are too close to rank with confidence. DFT often gives a metal weak moments that the real one lacks, so this one's may not be real."]}, "run_times": {"this_property": ["r²SCAN single point with electric field gradients, 2 runs (22 atoms, spin-polarised): 2.0 min (192 k-points) and 2.9 min (384 k-points) on 16 vCPUs (AMD EPYC).", "r²SCAN single point (22 atoms, 192 k-points, spin-polarised): 2.5 min on 16 vCPUs (AMD EPYC).", "Together these used 2.0 vCPU-hours."]}}